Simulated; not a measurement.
{"formula": "Ba6Rh2PtAu", "space_group": "R3", "property": "orbital make-up of the electronic states", "method": {"name": "r²SCAN, with Löwdin's projections of the states", "program": "our DFT code", "known_error": "In our tests on 61 crystals, our DFT code and VASP agreed within 0.05 eV on a centre and 1 point on a share nine times in ten, but another choice of orbitals often changes a share by 10 to 60% of itself, and typically moves a centre by 0.1 eV, or by 0.3 for an early metal's d and 0.7 for a metal's p."}, "notes": ["Our DFT code projects the states on free atoms' orbitals, made orthogonal by Löwdin's method, and our own script averages over energy, so counts and shares are approximate.", "A shell's centre is the mean energy of the middle 80% of its filled states, over all its element's atoms, and its marks are the means around their 10% and 90% points. Its count includes its share of the bonds, so a formally empty shell has one too.", "Energies are from the Fermi level, and states are counted down to −12 eV, or −17 for Ba 5p. A shell may have gaps between its marks, so its centre is a mean and needn't be a level. Weight in a distant band can pull a mark far out, and the centre too.", "Densities of states are of both spins, and are converged to about 5%, except beside narrow peaks and in dips. Those at the Fermi level are averaged over about 0.1 eV, so beside a steep edge they take in its tail.", "The rest of the states lies in shells that aren't named, such as most elements' outer s, or in no orbital, as between the atoms. Most metals' empty p shells aren't projected on, so their neighbours' counts and shares take in part of that weight.", "The empty d shell of Ba is projected on for the shares, and not for the counts.", "The d shell of Ba is wide enough to take in part of the neighbours' states, so its weight at the Fermi level can be too high.", "These states are calculated without spin–orbit coupling, which would split Au 5d, Ba 5p and Pt 5d."], "values": {"filled_shells": {"Ba 5p": {"electrons_per_atom": 6.0, "centre_eV": -13.86, "lower_mark_eV": -14.1, "upper_mark_eV": -13.7}, "Rh 4d": {"electrons_per_atom": 9.1, "centre_eV": -1.53, "lower_mark_eV": -1.8, "upper_mark_eV": -1.2}, "Pt 5d": {"electrons_per_atom": 9.5, "centre_eV": -2.79, "lower_mark_eV": -2.9, "upper_mark_eV": -2.6}, "Au 5d": {"electrons_per_atom": 9.9, "centre_eV": -4.67, "lower_mark_eV": -4.7, "upper_mark_eV": -4.6}}, "states_at_the_fermi_level_per_eV_per_atom": 0.68, "mean_states_per_eV_per_atom_in_ranges_from_the_fermi_level": {"−1.5 to 0 eV": 0.88, "−0.3 to 0 eV": 0.62, "0 to 0.3 eV": 0.68, "0 to 1.5 eV": 0.82}, "shares_at_the_fermi_level_percent": {"Ba 5d": 58, "Rh 4d": 7, "Pt 5d": 1, "the rest": 34}, "states_at_the_fermi_level_per_eV_per_atom_of_its_element": {"Ba 5d": 0.66, "Rh 4d": 0.22, "Pt 5d": 0.071, "Au 5d": 0.025}}, "structure": {"cell": {"a": 7.853, "c": 21.724}, "sites": [["Ba", "9b", 0.0049, 0.3534, 0], ["Ba", "9b", 0.0128, 0.6359, 0.5037], ["Rh", "3a", 0, 0, 0.2421], ["Rh", "3a", 0, 0, 0.7395], ["Pt", "3a", 0, 0, 0.9307], ["Au", "3a", 0, 0, 0.4334]], "relaxed_in": "r²SCAN", "starting_structure": "a calculated one from the Alexandria database"}, "ground_state": {"method": "r²SCAN", "program": "our DFT code", "energy_above_hull_meV_per_atom": 68, "magnetic_order": "none"}, "notes_on_the_results": {"notes": ["Within 1.5 eV of the Fermi level the density of states, per eV and atom and averaged over about 0.1 eV, is highest (3.57) at the lower end of that range. Within 1.5 eV of the Fermi level it is lowest (0.19) at −0.60 eV."]}, "run_times": {"this_property": ["Our DFT code, r²SCAN single point with density of states, 2 runs (10 atoms, 6×6×6 k-mesh, 10×10×10 k-mesh for the density of states): 77 to 98 s each on 16 vCPUs.", "Of these, the runs added for the analysis of the shells (methods run: r²SCAN) used 26 vCPU-minutes.", "Of these, the runs added for the analysis of the Fermi level (methods run: r²SCAN) used 21 vCPU-minutes.", "A calculation may also rest on runs that weren't added for it."]}}